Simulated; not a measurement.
{"formula": "Ba3Ir2Zn7", "space_group": "I4/mmm", "property": "relaxed structure and formation energy", "method": {"name": "r²SCAN", "program": "dft", "known_error": "On alloys and other crystals with few anions or none in our tests, it missed measured formation enthalpies by 0.05 eV per atom and volumes by 1.5% on average. Its competing phases and elements may have used any of our builds. Put on one zero, their energies agreed within 0.13 meV per atom in nine of ten, but about one magnetic run in fifty ended in another state."}, "notes": ["A learned potential took the relaxation's first steps, and DFT finished it. No distortion of lower symmetry was looked for, except any that an order of spins or orbitals brings, so the crystal may be unstable against one.", "The values with spin–orbit coupling rest on a further run, with no atom moved. All the others leave it out.", "The hull is built from a list of measured and predicted phases of these elements, in the same method. Most of those were relaxed by a learned potential and then loosely by DFT, which in a few left the potential's cell as it was.", "In our tests the cohesive energies of 22 transition metals missed by 0.4 eV per atom on average, and a compound carries its elements' errors in proportion.", "The states at the Fermi level are averaged over about 0.1 eV.", "A label such as Ba1 counts that element's sites, in the structure's order.", "The formation energy is relative to bcc Ba, fcc Ir and hcp Zn.", "Our list of phases has no other structure of this formula, so none was compared."], "structure": {"cell": {"a": 4.889, "c": 26.445}, "sites": [["Ba", "2a", 0, 0, 0], ["Ba", "4e", 0, 0, 0.1817], ["Ir", "4e", 0, 0, 0.4084], ["Zn", "2b", 0, 0, 0.5], ["Zn", "4e", 0, 0, 0.318], ["Zn", "8g", 0, 0.5, 0.0909]], "relaxed_in": "r²SCAN", "before_relaxation": {"source": "a calculated one from the Alexandria database", "space_group": "I4/mmm", "cell": {"a": 4.944, "c": 26.617}, "sites": [["Ba", "2a", 0, 0, 0], ["Ba", "4e", 0, 0, 0.1823], ["Ir", "4e", 0, 0, 0.4077], ["Zn", "2b", 0, 0, 0.5], ["Zn", "4e", 0, 0, 0.3159], ["Zn", "8g", 0, 0.5, 0.0912]]}}, "values": {"formation_energy_eV_per_atom": -0.313, "energy_above_hull_meV_per_atom": 47, "cohesive_energy_eV_per_atom": 2.87, "band_gap_eV": 0.0, "states_at_fermi_level_per_eV_per_atom": 0.34, "unenhanced_sommerfeld_coefficient_mJ_per_K2_per_mol_of_atoms": 0.8, "density_g_per_cm3": 6.59, "volume_Å3_per_atom": 26.34, "magnetic_order": "none", "formation_energy_with_spin_orbit_eV_per_atom": -0.31, "band_gap_with_spin_orbit_eV": 0.0, "states_at_fermi_level_with_spin_orbit_per_eV_per_atom": 0.37, "dimensions_of_bonding": 3, "is_polar": false, "nearest_neighbours_Å": {"Ir–Zn": 2.39, "Ba–Zn": 3.43}, "neighbours": {"Ba1": "12 Zn (8 at 3.43 and 4 at 3.46 Å) [cuboctahedron]", "Ba2": "9 Zn (4 at 3.43, 4 at 3.46 and 1 at 3.60 Å)", "Ir": "6 Zn (1 at 2.39, 1 at 2.42 and 4 at 2.44 Å) [octahedron]", "Zn1": "2 Ir at 2.42 Å (180° apart), 8 Zn at 3.43 Å and 4 Ba at 3.46 Å", "Zn2": "1 Ir at 2.39 Å, 4 Zn at 3.43 Å and 5 Ba (4 at 3.46 and 1 at 3.60 Å)", "Zn3": "2 Ir at 2.44 Å (179° apart), 4 Ba at 3.43 Å and 8 Zn (4 at 3.43 and 4 at 3.46 Å)"}, "lowest_mixture_of_other_formulas": [{"formula": "BaIrZn3", "space_group": "Imma", "share_of_atoms": 0.833, "formation_energy_eV_per_atom": -0.393, "structure_is_from": "OQMD"}, {"formula": "Ba2Zn3", "space_group": "Immm", "share_of_atoms": 0.104, "formation_energy_eV_per_atom": -0.215, "structure_is_from": "Alexandria"}, {"formula": "Ba2Zn", "space_group": "I4/mmm", "share_of_atoms": 0.062, "formation_energy_eV_per_atom": -0.149, "structure_is_from": "the Materials Project"}], "energy_above_that_mixture_meV_per_atom": 47}, "notes_on_the_results": {"notes": ["The relaxed crystal is itself among the listed phases, one from Alexandria.", "No lower state came from starting with parallel spins."]}, "run_times": {"relaxation_and_ground_state": ["The learned potential PET-MAD, first guess at the structure, which DFT may not use (12 atoms): 12 s on 4 vCPUs (Intel Xeon).", "r²SCAN single point, 5 runs (12 atoms): from 11 s (100 k-points, light settings) to 23 s (100 k-points, spin-polarised, light settings) on 4 vCPUs (AMD EPYC), summing to 89 s.", "r²SCAN relaxation (12 atoms, 128 k-points, 4 steps): 9 s on 16 vCPUs (AMD EPYC).", "r²SCAN single point with band energies (12 atoms, 128 k-points, bands at 91 k-points): 14 s on 16 vCPUs (AMD EPYC).", "r²SCAN single point with density of states (12 atoms, 72 k-points, 576-point k-mesh for the density of states): 11 s on 16 vCPUs (AMD EPYC).", "r²SCAN+SOC single point with density of states (12 atoms, 72 k-points, 576-point k-mesh for the density of states): 26 s on 16 vCPUs (AMD EPYC).", "Together these used 23 vCPU-minutes."]}}